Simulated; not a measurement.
{"formula": "Rb3CePr2S6", "space_group": "C2/m", "property": "refractive index and optical absorption", "method": {"name": "r²SCAN+rVV10 by independent particles, moved to HSE06's gap, without excitons, local fields, phonons or spin–orbit coupling", "program": "our DFT code", "known_error": "We have no test on magnets or with 4f electrons held in the core, and in our tests on 54 other crystals with direct gaps over 1.2 eV, it missed the refractive index measured below the gap by 3% on average."}, "notes": ["Spin–orbit coupling, which is left out, splits a partly filled f shell, and may change the gap and this spectrum markedly.", "The onsets share the error of HSE06's gap. We have no test on such magnets, and in our tests on 44 magnetic insulators of 3d metals HSE06 missed the measured gap by 0.7 eV on average.", "Coordinates of k are in the reciprocal axes of the conventional cell.", "The remaining notes are on the crystal's structure and ground state.", "Pr is calculated as trivalent, with its 4f electrons held in the core, so their moment and levels are left out. Its PAW file is pslibrary's, regenerated with an added f projector that was set by agreement with VASP.", "r²SCAN leaves the 4f electron of trivalent Ce at the Fermi level, which can make an insulator a metal. A partly filled 4f shell has several states in r²SCAN, and a calculation can end in one that is up to 0.1 eV per atom above the lowest.", "Beside the open 4f shell of trivalent Ce, Eu or Yb, the gap in r²SCAN+rVV10 usually opens at the 4f levels, and was 4 to 8 times too narrow in our tests on five oxides.", "r²SCAN+rVV10 can choose the wrong magnetic order, or give one to a crystal that really has none."], "caution": "Some of these results are doubtful; see the notes after them.", "values": {"refractive_index_at_long_wavelengths": 2.0, "electronic_permittivity": 4.0, "refractive_index_at_589_nm": 2.05, "refractive_index_at_589_nm_by_polarisation": {"perpendicular to the ab plane": 1.98, "along b": 2.09, "along a": 2.09}, "birefringence_at_long_wavelengths": 0.088, "birefringence_at_589_nm": 0.102, "abbe_number": 25, "onset_of_direct_absorption_at_1_per_μm_eV": 3.14, "onset_above_band_gap_eV": 0.26, "onset_of_direct_absorption_at_10_per_μm_eV": 5.26, "direct_absorption_at_589_nm_per_μm": 0, "efficiency_of_an_ideal_solar_cell_0.5_μm_thick_by_direct_absorption_percent": 2.9}, "structure": {"cell": {"a": 7.332, "b": 12.699, "c": 8.004, "beta": 107.78}, "sites": [["Rb", "2a", 0, 0, 0], ["Rb", "4g", 0, 0.3331, 0], ["Ce", "2d", 0, 0.5, 0.5], ["Pr", "4h", 0, 0.1666, 0.5], ["S", "4i", 0.2346, 0, 0.7011], ["S", "8j", 0.2332, 0.3338, 0.7008]], "relaxed_in": "r²SCAN+rVV10", "starting_structure": "a calculated one from the Alexandria database"}, "ground_state": {"method": "r²SCAN+rVV10", "program": "our DFT code", "energy_above_hull_meV_per_atom": 0, "magnetic_order_without_the_4f_moments_of_Pr": "ferromagnetic", "kind_of_order_is_decided_in_this_method": false}, "notes_on_the_results": {"notes": ["Every transition is moved up by 2.18 eV, which makes the least direct gap 2.89 eV, as in HSE06. That is also its band gap.", "The transition across r²SCAN+rVV10's least direct gap, at the zone-boundary point k = (0, 1, 0), is weak: its Kane energy 2|p|²/m is 0.01 eV, as a mean over polarisations. The first transition at that point whose mean Kane energy is 1 eV or more lies 2.31 eV higher.", "Some polarisation reaches 1 per μm at 3.08 eV, but from 3.33 to 5.16 eV none does, and only at 5.18 eV do they all. The first polarisation lies along b and the last perpendicular to the ab plane, 90° apart. In between, the strongest absorption falls back to 0.36 per μm, at 4.59 eV.", "Up to 10 eV, the mean ε₂, smoothed by 0.1 eV, has peaks of 0.16 at 3.2 eV, 5.1 at 6.0 eV and 7.8 at 8.6 eV.", "Sunlight (AM1.5G) offers 2.5 mA/cm² above the band gap of 2.89 eV, of which a film 500 nm thick on a mirror, with no reflection at its front, absorbs 1.2. With only the radiative loss of a perfect absorber with that gap, a film's efficiency would be 2.9%. That is as uncertain as the absorption near the edge.", "The shift exceeds the gap that it corrects, so the strength of the absorption near the edge is uncertain. Where that absorption is strong, the index is uncertain too, even at long wavelengths. In a magnet one shift for all transitions is crude, and those within an ion's own shell, which colour many such crystals, are missing. The 4f electrons of Pr are held in the core, so every transition from or to them is missing, and the real crystal can absorb light below these onsets. r²SCAN+rVV10 misplaces the f levels of Ce, so the transitions from or to them are unreliable.", "A weaker band lies below the main absorption, and the onset at 1 per μm may be either's.", "The remaining notes are on the crystal's structure and ground state.", "The magnetic order is undecided, since the lowest states are too close to rank with confidence. The spins lie 7.3 Å or more apart and hardly couple, so they would be paramagnetic at all but the lowest temperatures."]}, "run_times": {"this_property": ["Our DFT code, HSE06 single point with band energies (12 atoms, 3×3×3 k-mesh, bands at 5 k-points, spin-polarised): 6.8 min on 16 vCPUs (Intel Xeon).", "Our DFT code, r²SCAN+rVV10 single point with independent-particle optics, 2 runs (12 atoms, 108 k-points, spin-polarised): 60 s (1 k-point for the optics, 42 empty bands) and 8.6 min (85 empty bands, k·p interpolation between the k-points) on 16 vCPUs (Intel Xeon).", "Together these used 4.3 vCPU-hours."]}}